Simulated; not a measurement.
{"formula": "NaBa3Eu3Si6O20", "space_group": "Ama2", "property": "Bader charges", "method": {"name": "r²SCAN, with Bader's analysis of the density", "program": "our DFT code", "known_error": "In our tests on over 100 crystals, our DFT code's and VASP's mean charges of an element differed by 0.01 e in the median, and by about 0.3 e at most, in perchlorates, where our DFT code's match a calculation with all the electrons."}, "notes": ["Sites are numbered by element in the order of the structure's list, and are given only where an element's atoms differ by 0.05 e or more.", "A Bader charge is not an oxidation state: in a salt it's usually smaller, and in an alloy it also counts how the atoms share the space.", "Our own script averages the atoms' charges, and gives any maximum of the density on a bond between two like atoms of a non-metal or metalloid to those atoms.", "The remaining notes are on the crystal's structure and ground state.", "r²SCAN puts Eu's filled 4f levels too high, which narrows the gap of a compound of divalent Eu or closes it, and its volume can be 5% too small. It also binds trivalent Eu too weakly, by about 0.6 eV for each Eu atom beyond its usual error, in our test against measurement.", "Beside the open 4f shell of trivalent Ce, Eu or Yb, the gap in r²SCAN usually opens at the 4f levels, and was 4 to 8 times too narrow in our tests on five oxides.", "r²SCAN can choose the wrong magnetic order, or give one to a crystal that really has none."], "caution": "The crystal's structure or ground state is in some doubt; see the notes after the results.", "values": {"mean_charges_e": {"Na": 0.9, "Ba": 1.66, "Eu": 2.17, "Si": 3.31, "O": -1.61}, "charges_of_unlike_sites_e": {"O1": -1.72, "O2": -1.64, "O3": -1.7, "O4": -1.63, "O5": -1.59, "O6": -1.59, "O7": -1.55, "O8": -1.58, "O9": -1.59, "O10": -1.57, "O11": -1.59, "O12": -1.71}, "mean_basin_volumes_Å3": {"Na": 9.6, "Ba": 24.9, "Eu": 15.1, "Si": 2.8, "O": 16.9}}, "structure": {"cell": {"a": 14.785, "b": 23.981, "c": 5.559}, "sites": [["Na", "4b", 0.25, 0.1121, -0.0034], ["Ba", "4b", 0.25, 0.4186, 0.073], ["Ba", "8c", 0.1133, 0.2564, 0.0696], ["Eu", "4a", 0, 0, 0.6482], ["Eu", "8c", 0.0321, 0.3894, 0.6422], ["Si", "4b", 0.25, 0.1891, 0.5465], ["Si", "4b", 0.25, 0.3194, 0.6042], ["Si", "8c", 0.057, 0.151, 0.6033], ["Si", "8c", 0.1401, 0.5007, 0.5855], ["O", "4b", 0.25, 0.0147, 0.0831], ["O", "4b", 0.25, 0.19, 0.2617], ["O", "4b", 0.25, 0.251, 0.6766], ["O", "4b", 0.25, 0.3235, 0.3161], ["O", "8c", 0.0018, 0.1728, 0.8363], ["O", "8c", 0.0318, 0.1891, 0.3714], ["O", "8c", 0.0327, 0.0887, 0.5161], ["O", "8c", 0.0863, 0.0557, 0], ["O", "8c", 0.1106, 0.4741, 0.8412], ["O", "8c", 0.1164, 0.4528, 0.3842], ["O", "8c", 0.1625, 0.3445, 0.745], ["O", "8c", 0.1651, 0.157, 0.6752]], "relaxed_in": "r²SCAN", "starting_structure": "a measured one from the Crystallography Open Database"}, "ground_state": {"method": "r²SCAN", "program": "our DFT code", "energy_above_hull_meV_per_atom": 0, "magnetic_order": "ferromagnetic", "kind_of_order_is_decided_in_this_method": false}, "notes_on_the_results": {"notes": ["The remaining notes are on the crystal's structure and ground state.", "Its Eu has a moment of about 6 μB, which marks it as trivalent, or nearly so. The real trivalent ion has no moment in its ground state, since its orbital moment, which is left out here, cancels its spin. r²SCAN also puts its one empty majority-spin 4f level at or just above the Fermi level, which closes any real gap or makes it far too narrow.", "The magnetic order is undecided, since the lowest states are too close to rank with confidence."]}, "run_times": {"this_property": ["Our DFT code, r²SCAN single point with Bader charges (66 atoms, 40 k-points, spin-polarised): 8.4 min on 16 vCPUs (AMD EPYC)."]}}